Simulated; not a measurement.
{"formula": "Fr3Lu(PO4)2", "space_group": "P-3m1", "property": "point defect", "of": {"defect": "interstitial O"}, "method": {"name": "r²SCAN supercell at one k-point, searched from several starting structures in PBEsol, relaxed in VASP, given its energies by single points in our DFT code, corrected for its size, and set against HSE06's band edges", "program": "VASP 6.6.1 for the supercells' structures, with our DFT code for their energies, our DFT code for the band edges and the permittivity, and pydefect 0.10.1 for the correction", "known_error": "This sort of defect wasn't checked systematically, but donors' levels deeper than 0.1 eV were 0.4 eV from measured ones on average, and anion vacancies' 0.6 eV; formation energies were 0.5 eV off for Schottky and Frenkel pairs, nearly all in halides, and a like calculation of neutral oxygen vacancies was 0.8 eV off. All those tests but the oxygen vacancies' had VASP's energies for the supercells, and not our DFT code's. The cells weren't relaxed again in our DFT code, which would usually change the energies only slightly. A capture's relaxation and emission peak are more sensitive to that."}, "notes": ["Charges from +2 to −2 were calculated, in a supercell of 56 atoms whose images lie 10.5 Å apart. There, at one mean-value k-point, away from Γ, VASP relaxed 16 defect structures with PBEsol, and then, with r²SCAN, the best at each charge that the defect held. A relaxation stops, often at its first step in the second functional, once it is predicted to gain under 4 meV more in the first or 8 meV in the second, and that gain is counted. One that runs out of steps may have up to 50 meV left. The size correction (after Kumagai and Oba) uses a static permittivity of 9.5 to 11.4 by axis.", "The remaining notes are on the crystal's structure and ground state.", "Nearly all the compounds of Fr from which the hull is built are copies of like elements' compounds, so a missing competing phase is likelier than usual.", "The gap in r²SCAN is typically 20 to 30% too narrow, by our tests."], "values": {"host_band_gap_eV": 6.08, "stable_charges": [1, 0, -1, -2], "transition_levels": [{"charges": "+1/0", "above_valence_band_eV": 1.19, "below_conduction_band_eV": 4.89}, {"charges": "0/-1", "above_valence_band_eV": 3.42, "below_conduction_band_eV": 2.67}, {"charges": "-1/-2", "above_valence_band_eV": 4.46, "below_conduction_band_eV": 1.62}], "formation_energy_with_fermi_level_at_valence_band_top_eV": {"+2": 1.77, "+1": 1.4, "0": 2.59, "-1": 6.0, "-2": 10.46}, "formation_energy_with_fermi_level_in_mid_gap_eV": 2.59, "growth_for_these_energies": {"favours_the_defect": "most", "chemical_potentials_from_elements_at_0_K_eV": {"O": -1.1}, "in_equilibrium_with": ["O₂ gas at 1000 K and 1 bar"]}, "opposite_growth": {"chemical_potentials_from_elements_at_0_K_eV": {"O": -3.9}, "in_equilibrium_with": ["solid Fr₃PO₄ (structure by analogy)", "solid Lu₂O₃ from the Materials Project", "solid Fr₂P₃ (structure by analogy)"], "adds_to_formation_energy_eV": 2.8}, "unpaired_electrons": {"+1": 1, "0": 0, "-1": 1, "-2": 0}, "capture_of_a_carrier": {"charge_before": -1, "captures": "hole", "zero_phonon_line_eV": 3.42, "relaxation_energy_eV": null, "mean_phonon_energy_meV": null, "huang_rhys_factor": null, "classical_barrier_to_nonradiative_capture_eV": null, "emission_peak_if_radiative_eV": null, "emission_width_at_300_K_eV": null}}, "structure": {"cell": {"a": 5.768, "c": 8.76}, "sites": [["Fr", "1a", 0, 0, 0], ["Fr", "2d", "1/3", "2/3", 0.2264], ["Lu", "1b", 0, 0, 0.5], ["P", "2d", "1/3", "2/3", 0.6967], ["O", "2d", "1/3", "2/3", 0.8714], ["O", "6i", 0.1865, 0.8135, 0.6382]], "relaxed_in": "r²SCAN", "starting_structure": "a guess, made by putting other elements into a known structure and scaling its cell"}, "ground_state": {"method": "r²SCAN", "program": "our DFT code", "energy_above_hull_meV_per_atom": 0, "magnetic_order": "none"}, "notes_on_the_results": {"notes": ["Aligned by the mean electrostatic potential, HSE06's valence-band top lies 0.81 eV below r²SCAN's, and its conduction-band bottom 0.09 eV above r²SCAN's, whose gap is 5.17 eV with the supercell's settings. These values leave out spin–orbit coupling, which hardly changes the ground state's gap. Unless it is said below, a deep level stays put while those edges move, so its depth changes by that edge's shift.", "The formation energies and levels are from single points in our DFT code with r²SCAN, at the same k-point, on the structures that VASP relaxed: the perfect cell's and the defect's at charges of +2, +1, 0, −1 and −2. The elements' energies are our DFT code's too, as the chemical potentials are. The structures, the spins, the orbitals that decide which states count and the relaxation that follows a capture are VASP's. So are r²SCAN's own gap and band edges above, and the energy by which the perfect crystal traps a carrier, which therefore compares only roughly with the energies here.", "At a charge of −2, it has 1 P at 1.66 Å, and one O atom has moved 1.2 Å away from it. At a charge of −1, with one unpaired electron and 86% of the atoms' spin on one O, it has 2 O at 2.50 to 2.63 Å and 4 Fr at 2.79 to 2.81 Å. At a charge of 0, it has 1 O at 1.51 Å. At a charge of +1, with one unpaired electron and 90% of the atoms' spin on two O, it has 1 O at 1.34 Å.", "At a charge of +2 it or the atoms near it can rearrange, but the best such structure that was found misses being stable by 0.36 eV where it comes nearest: it has 2 O at 1.49 Å, and one O atom has moved 1.1 Å off its site.", "From its element at 0 K, whatever else that would form, it costs 1.10 eV less.", "At a charge of −1 the defect can capture a hole from the valence-band top, which frees 3.42 eV. The energy that the atoms then give to phonons is uncertain, since before they move the captured carrier may lie partly in a band, so it isn't given, and nor is what follows from it. Any error in HSE06's gap passes into these energies. The hole is taken from its band's edge, though by this method it first traps itself in this crystal, by 0.91 eV, which would lower the zero-phonon line by as much.", "O₂ is taken as no richer than at 1000 K and 1 bar, and all else is at 0 K. With the Fermi level less than 0.85 eV below the conduction-band bottom its energy is below zero, so it would form until it had pushed the Fermi level back.", "Each charge's spin was chosen at a k-point that splits degenerate levels, and in PBEsol unless another came close there, so a higher one may be the true one. Only its likeliest places were calculated, so a lower one may have been missed. Only the nearest neighbours are listed, so longer bonds may be left out. HSE06 often makes so wide a gap too narrow, by a few tenths of an eV or, in the widest, by over 2 eV, so levels may lie further from one edge or both than is given, and one just inside the true gap may be missed. The edges' error also passes into the formation energies of charged states, and of those with a shallow or localised carrier."]}, "run_times": {"this_property": ["Our DFT code, r²SCAN single point, 7 runs: from 12 s (14 atoms, 48 k-points) to 5.9 min (57 atoms, 1 k-point, spin-polarised, charged cell) on 4 vCPUs (Intel Xeon), summing to 20 min.", "Our DFT code, HSE06 single point with band energies (14 atoms, 36 k-points, bands at 2 k-points): 2.6 min on 16 vCPUs (Intel Xeon).", "Our DFT code, r²SCAN single point with band energies (14 atoms, 100 k-points, bands at 4 k-points): 16 s on 4 vCPUs (Intel Xeon).", "Our DFT code, r²SCAN DFPT Γ-point phonons, permittivity and Born charges with their ground state (14 atoms, 48 k-points, 4×4×4 k-mesh for the field's response in a reduced basis): 3.2 min on 16 vCPUs (AMD EPYC).", "pydefect, finite-size charge corrections, 16 runs: 2 to 3 s each on 4 vCPUs, summing to 36 s.", "Its runs, timed or not, include those on the perfect crystal, and any on an element, but not those behind its hull of competing phases."]}}